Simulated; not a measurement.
{"formula": "CaPdP2O7", "space_group": "Imma", "property": "surface energy and band edges", "of": {"face": "(0 1 1)", "terminations": ["O, with Ca at 0.92 Å, PO at 1.45 Å and 2 O at 2.15 Å beneath it as cut", "O, with PO at 1.45 Å and 2 O at 2.15 Å beneath it as cut"]}, "method": {"name": "r²SCAN on a slab", "program": "dft"}, "notes": ["The cut isn't flat, but goes round some atoms.", "The cut breaks 11.5 Ca–O (2.28 to 2.46 Å) bonds per nm², for the two new faces together.", "The slab's two sides differ, so its energy and stress are their means, and any pair of numbers is in the order of the terminations.", "The slab is bare and stoichiometric. A learned potential (PET-OMat) chose its cut."], "caution": "Some of these results are doubtful; see the notes after them.", "values": {"mean_surface_energy_J_per_m2": null, "ionisation_energy_eV": null, "electron_affinity_eV": null}, "structure": {"cell": {"a": 5.873, "b": 12.963, "c": 7.26}, "sites": [["Ca", "4a", 0, 0, 0], ["Pd", "4c", 0.25, 0.25, 0.25], ["P", "8h", 0, 0.1398, 0.5616], ["O", "4e", 0, 0.25, 0.6632], ["O", "8h", 0, 0.0574, 0.7031], ["O", "16j", 0.2192, 0.1374, 0.4434]], "relaxed_in": "r²SCAN", "starting_structure": "a calculated one from the Materials Cloud three-dimensional crystals database, as copied in the data set Massive Atomic Diversity", "slab": {"atoms": 66, "thickness_A": 19.0, "surface_cell": {"a": 5.87, "b": 7.99, "gamma": 68.4}}}, "ground_state": {"method": "r²SCAN", "program": "dft", "energy_above_hull_meV_per_atom": 0, "magnetic_order": "none"}, "notes_on_the_results": {"notes": ["As cut, the slab seems to have an electric field inside, from a polar cut or from charge that passes between its sides, and it wasn't relaxed. Another termination of this face needn't have one. Such a field tilts a slab's levels, and makes its energy depend on its thickness. So its figures are unreliable, and none is given as a value.", "The remaining notes are on the crystal's structure and ground state.", "In our tests on compounds of Rh, Ir, Pd, Pt or Au with oxygen or a halogen, so narrow a gap in r²SCAN was typically 45 to 65% narrower than HSE06's, which may itself be too wide."], "on_the_method": {"known_error": "None applies, since it gives no value."}}, "run_times": {"this_property": ["The learned potential PET-OMat, first guess at the structure, which DFT may not use (22 atoms): 9 s on 4 vCPUs (Intel Xeon).", "The learned potential PET-OMat, screening and relaxations of candidate slabs, 3 runs (at most 128 atoms): from 3.1 min (1 face) to 8.4 min (12 faces) on 16 vCPUs (Intel Xeon), summing to 16 min.", "r²SCAN relaxation in a fixed cell, 6 runs (cell with vacuum): from 63 s (44 atoms, 16 k-points, 9 steps) to 3.8 min (110 atoms, 21 k-points, 7 steps) on 16 vCPUs (AMD EPYC), summing to 11 min.", "r²SCAN single point, 10 runs: from 34 s (44 atoms, 20 k-points, cell with vacuum) to 4.3 min (110 atoms, 50 k-points, cell with vacuum) on 16 vCPUs (AMD EPYC), summing to 18 min.", "r²SCAN single point, 2 runs (22 atoms): 31 s (150 k-points) and 35 s (120 k-points) on 4 vCPUs (AMD EPYC).", "r²SCAN single point with band energies (110 atoms, 50 k-points, bands at 18 k-points, cell with vacuum): 7.0 min on 16 vCPUs (AMD EPYC).", "r²SCAN single point with band energies (22 atoms, 75 k-points, bands at 1 k-point): 14 s on 4 vCPUs (AMD EPYC).", "HSE06 single point with band energies (22 atoms, 75 k-points, bands at 2 k-points): 42 s on 16 vCPUs (AMD EPYC).", "HSE06 single point, unfinished (66 atoms, 8 k-points, cell with vacuum): 6.3 h on 16 vCPUs (AMD EPYC).", "Together these used 114 vCPU-hours.", "These runs were for 4 cuts of its faces together."]}}